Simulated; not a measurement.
{"formula": "AgPtIO6", "space_group": "P-31c", "property": "spin–orbit splittings at the band edges", "method": {"name": "r²SCAN with spin–orbit coupling", "program": "dft", "known_error": "In our tests on 11 semiconductors with no atom heavier than tellurium, r²SCAN's split-off energies were typically 5% under the measured ones (in Carrier and Wei, arXiv:cond-mat/0403409), while its gaps are usually too narrow, and its spin splittings have had only one test against measurement (Sakano et al., arXiv:1205.3005)."}, "notes": ["The bands, and so the gap, were made self-consistent with spin–orbit coupling, with no atom moved.", "The crystal has an inversion, which with time reversal keeps every level twofold, so no band's spins are split.", "The remaining notes are on the crystal's structure and ground state.", "r²SCAN puts Cu's and Ag's filled d levels too high, so such a compound's gap is typically 0.8 to 1.5 eV too narrow, and can close."], "structure": {"cell": {"a": 5.199, "c": 10.242}, "sites": [["Ag", "2b", 0, 0, 0], ["Pt", "2c", "1/3", "2/3", 0.25], ["I", "2d", "2/3", "1/3", 0.25], ["O", "12i", 0.0125, 0.3709, 0.6461]], "relaxed_in": "r²SCAN", "starting_structure": "a calculated one from the Alexandria database"}, "values": {"r²SCAN_gap_without_the_coupling_eV": 1.14, "r²SCAN_gap_with_the_coupling_eV": 1.08, "valence_top_at": "Γ", "conduction_bottom_at": "Γ", "valence_spin_splitting_meV": 0, "valence_spin_splitting_coefficient_α_eV_Å": 0, "conduction_spin_splitting_meV": 0, "conduction_spin_splitting_coefficient_α_eV_Å": 0}, "ground_state": {"method": "r²SCAN", "program": "dft", "energy_above_hull_meV_per_atom": 8, "magnetic_order": "none"}, "notes_on_the_results": {"notes": ["Without the coupling, neither edge is a threefold level that lies clear of the other bands, so no split-off energy is given."]}, "run_times": {"this_property": ["r²SCAN+SOC single point with band energies (18 atoms, 48 k-points, with a search for the band edges over many further k-points): 12 s on 16 vCPUs (AMD EPYC)."]}}